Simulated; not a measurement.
{"material": "amorphous Hf₆₁Nb₃₉ oxide", "nominal_atomic_percent": {"Hf": 19.09, "Nb": 12.21, "O": 68.7}, "how_its_cells_were_made": "The learned potential PET-MAD-S 1.6 cooled 6 melts of about 99 atoms (starting temperature 3900 to 4500 K) at 85 to 99 K/ps, with its pressure corrected to DFT's, to 45% of their starting temperature, and then to 300 K in a few ps. VASP, in r²SCAN+rVV10 without spin, then relaxed each glass's atoms and volume at 0 K. Springs kept the hot anions from pairing. So fast a quench leaves more disorder than a real glass has, and the composition may really crystallise or unmix.", "cell": "Number 2 of 6. One cell's values scatter about the glass's.", "atoms_in_the_cell": {"Hf": 19, "Nb": 12, "O": 68}, "structure": {"method": "A learned potential's quench, last relaxed in r²SCAN+rVV10 by our DFT code.", "cubic_cell_side_angstrom": 10.948, "positions_angstrom": {"Hf": [[8.84, 6.79, 8.84], [9.71, 6.59, 5.45], [7.54, 4.43, 6.71], [4.45, 9.81, 8.37], [6.79, 7.75, 3.82], [6.45, 2.09, 3.7], [9.51, 10.42, 8.68], [1.17, 1.44, 3.97], [6.96, 8.56, 6.85], [1.34, 3.47, 0.87], [4.24, 6.46, 7.2], [9.43, 10.56, 4.63], [4.59, 3.22, 6.28], [1.89, 4.59, 4.78], [6.64, 1.23, 10.57], [7.46, 3.8, 1.43], [7.25, 1.13, 6.9], [9.48, 2.76, 4.75], [5.92, 4.33, 9.42]], "Nb": [[9.59, 2.6, 9.6], [4.51, 5.05, 1.98], [10.29, 6.19, 0.83], [8.18, 9.08, 0.81], [1.5, 9.46, 10.03], [0.74, 5.33, 8.26], [0.5, 8.25, 3.45], [3.47, 1.68, 9.42], [2.87, 6.6, 10.2], [10.39, 0.32, 1.45], [3.76, 7.36, 4.13], [4.32, 10.73, 4.69]], "O": [[10.45, 6.62, 7.49], [5.35, 8.02, 8.03], [9.95, 1.2, 3.22], [3.28, 8.53, 9.63], [8.06, 1.03, 9.0], [10.37, 3.85, 8.46], [5.96, 4.95, 0.51], [3.6, 4.93, 5.94], [1.15, 10.49, 0.57], [7.5, 9.28, 5.0], [9.2, 4.67, 5.48], [8.33, 8.69, 8.43], [7.63, 3.14, 10.38], [8.0, 6.69, 6.8], [5.3, 6.49, 3.15], [0.74, 5.31, 1.63], [5.58, 4.93, 7.34], [3.01, 7.45, 5.77], [4.79, 9.03, 3.9], [6.37, 3.62, 5.25], [1.1, 4.6, 6.63], [10.44, 3.53, 0.05], [10.41, 7.8, 1.95], [5.0, 0.34, 9.67], [2.66, 10.88, 9.03], [7.72, 5.12, 8.78], [3.93, 10.16, 6.52], [2.61, 0.06, 4.25], [5.13, 0.69, 3.24], [4.98, 2.69, 10.24], [8.84, 5.28, 1.42], [0.38, 10.16, 3.39], [10.21, 8.62, 4.99], [0.99, 1.76, 1.92], [2.81, 2.75, 4.81], [2.08, 2.29, 10.39], [1.27, 7.68, 10.76], [10.42, 6.02, 9.87], [8.96, 10.1, 2.33], [3.22, 3.8, 1.59], [0.31, 9.39, 8.62], [3.07, 5.6, 3.44], [2.32, 6.5, 8.13], [0.53, 6.46, 4.41], [6.95, 8.32, 1.96], [6.79, 1.81, 1.53], [10.62, 1.17, 9.08], [7.91, 1.11, 4.82], [8.61, 7.45, 10.8], [1.81, 4.97, 10.05], [3.44, 2.57, 7.82], [8.22, 3.21, 3.24], [6.26, 2.75, 7.82], [4.45, 5.8, 9.31], [8.61, 2.68, 6.73], [5.63, 7.27, 5.61], [0.37, 3.4, 4.11], [7.04, 10.21, 10.9], [10.75, 1.08, 5.42], [5.4, 1.32, 5.65], [9.34, 1.43, 0.51], [2.34, 8.19, 3.13], [5.75, 3.82, 2.74], [3.74, 6.49, 0.86], [8.92, 10.69, 6.76], [9.75, 9.95, 10.81], [6.31, 10.36, 7.54], [8.41, 6.75, 3.99]]}}, "density": {"method": "The volume that VASP's r²SCAN+rVV10 gave after the learned potential's quench.", "known_error": "It was 4% from the measured density (root mean square) in 45 oxide glasses and dense films.", "g_per_cm3": 7.08}, "thermal_conductivity": {"method": "Calculated by the harmonic theory of Allen and Feldman, in r²SCAN+rVV10 without spin, by our plane-wave PAW DFT code. That relaxed the cell's atoms again at its volume, to 0.003 eV/Å, and found its force constants by perturbation theory, at 500 eV and Γ. They were interpolated to 4×4×4 wavevectors, with the long-ranged forces of the Born charges. A mode's diffusivity sums its couplings to the others by the heat flux, and we gave that sum's delta function a Gaussian's standard deviation of 1.1 meV, which is four spacings of the lower half of the modes. The modes have Bose–Einstein statistics, and the structure is frozen at every temperature. Anharmonicity, the long free paths of sound waves, any electrons' heat and a film's interfaces are left out.", "known_error": "It usually reads low, and it failed its check on films. For about 55 bulk oxide glasses at room temperature, it gave a median 0.8 of the measured value, and 0.65 to 1.1 for eight in ten. About a quarter of those were measured as diffusivities, which we multiplied by our own heat capacities. For 19 oxide and nitride films the median was 0.8 too, but that range was 0.5 to 1.6, and it predicted the changes between one laboratory's films no better than assuming none. In–Zn and In–Ga–Zn oxides read 0.45 to 0.75, and no oxide of Hf or Zr could be checked. Other temperatures are nearly unchecked, and the cold values can be much lower still, as Si₃N₄'s was at 100 K.", "at_300_k_w_per_m_k": 0.749, "along_x_y_and_z_at_300_k_w_per_m_k": [0.714, 0.817, 0.715], "by_temperature_w_per_m_k": {"100 K": 0.353, "150 K": 0.492, "200 K": 0.602, "250 K": 0.686, "300 K": 0.749, "400 K": 0.829, "500 K": 0.876, "600 K": 0.904}}, "dielectric_response": {"method": "Perturbation theory in r²SCAN+rVV10 by our DFT code, on a shifted 2×2×2 mesh, with the ions' part from the harmonic modes at Γ. One soft mode can dominate that part in a cell.", "known_error": "These weren't themselves checked against measurements. In 356 oxide cells both constants were a median 2% above those of a method in VASP, whose static constant erred by about 25% against measured oxides. That one was 1.6 to 1.8 times too high for five of nine films with much La or Zr, and only 0.4 to 0.6 of the four highest measured constants, those of Nb₂O₅, SrTa₂O₆, LaLuO₃ and a bismuth borate.", "electronic_dielectric_constant": 4.42, "static_dielectric_constant": 20.4, "mean_born_charges_e": {"Hf": 5.18, "Nb": 5.88, "O": -2.48}}, "run_times": ["r²SCAN+rVV10 relaxation, perturbation theory with a field and Allen–Feldman sums in our DFT code (99 atoms): 738 s on 16 vCPUs (AMD EPYC)."]}